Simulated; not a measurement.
{"formula": "NaUTiO5", "space_group": "C2/c", "property": "magnetic ground state among collinear orders", "method": {"name": "r²SCAN+U (U = 1 eV on uranium and 1.4 eV on Ti)", "program": "dft", "known_error": "On oxides and halides of Ce and uranium we have tested it on only two measured magnets, which are too few to give its error."}, "notes": ["The moments are spins alone, and a site's is that within a sphere whose radius is about 0.4 of its atom's shortest bond.", "The values with spin–orbit coupling rest on a further run, with no atom moved and the spins started along c. All the others leave it out. A small change in an actinide's spin doesn't show that the coupling matters little.", "The moments on uranium are the spins alone, without the orbital moment, which opposes the spin and is usually as large or larger. The real moments on uranium, and their order, may be quite different, or they may vanish.", "In our tests on UO₂, CeO₂ and CeF₃, the gap in r²SCAN+U was about 1 to 3 eV too narrow (against the measured gaps in Chen and Kaltsoyannis, J. Phys. Chem. C 126, 11426, 2022; Lukens et al., Chemical Science, 2023; and Itoh et al., Journal of Luminescence, 2009).", "With spin–orbit coupling a gap in r²SCAN+U is usually too narrow, so it needn't be nearer the real one than the gap without."], "caution": "Some of these results are doubtful; see the notes after them.", "values": {"magnetic_order": "antiferromagnetic", "kind_of_order_is_decided_in_this_method": true, "net_moment_μB_per_formula_unit": 0.0, "site_moments_μB": {"U": [0.9, -0.9]}, "with_spin_orbit": {"sizes_of_spin_moments_μB": {"U": 0.83}}, "without_it_on_the_same_k_points": {"sizes_of_spin_moments_μB": {"U": 0.9}}, "list_of_orders": [{"order": "spins opposed in all of the U–U pairs at 4.00 Å and half at 6.05 Å", "energy_meV_per_magnetic_atom": -4.3}, {"order": "the ground state's order (spins opposed in all of the U–U pairs at 4.00 Å and none at 6.05 Å)", "energy_meV_per_magnetic_atom": -4.2}, {"order": "spins opposed in all of the U–U pairs at 4.00 Å and all at 6.05 Å", "energy_meV_per_magnetic_atom": -4.2}, {"order": "spins opposed in half of the U–U pairs at 4.00 Å and all at 6.05 Å", "energy_meV_per_magnetic_atom": -2.1}, {"order": "parallel spins", "energy_meV_per_magnetic_atom": 0}]}, "structure": {"cell": {"a": 7.843, "b": 9.209, "c": 7.997, "beta": 116.92}, "sites": [["Na", "4e", 0, 0.3214, 0.25], ["U", "4a", 0, 0, 0], ["Ti", "4e", 0, 0.6602, 0.25], ["O", "4e", 0, 0.0716, 0.25], ["O", "8f", 0.0466, 0.2262, 0.5877], ["O", "8f", 0.1943, 0.4659, 0.8758]], "relaxed_in": "r²SCAN+U (U = 1 eV on uranium and 1.4 eV on Ti)", "starting_structure": "a calculated one from the Alexandria database"}, "ground_state": {"method": "r²SCAN+U", "program": "dft", "energy_above_hull_meV_per_atom": 37}, "notes_on_the_results": {"notes": ["By their coarse meshes of k-points, the list's energies can be several meV off.", "Spins are opposed in all of the U–U pairs at 4.00 Å. The spins form alternating (001) layers, 3.6 Å apart. The pairs that O bridges at over 140° are U–O–U at 4.00 Å (143°), all opposed.", "This is the lowest state found from nine collinear starts. The list's distances and energies, per U, are from rougher runs with fewer k-points, on the structure relaxed from parallel spins. With the full k-points, and relaxed only where that promised a gain, this state lies 4.2 meV per U below parallel spins. Relaxing this order promised next to no gain, so its structure is the one to which the parallel start relaxed. The list leaves out further states, from −2.1 up.", "The electrons with a U may settle in several states, and this is the lowest that a search found in this cell."]}}